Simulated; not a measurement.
{"conductor": "Cu (fcc)", "boundary": "Σ3 (111)[1-10] symmetric tilt boundary (the coherent twin)", "disorientation_deg": 60.0, "guest": "O", "series": ["The resistance that guests add to the Σ3 (111)[1-10] symmetric tilt boundary of Cu (fcc)", "The resistance that O adds to conductors' grain boundaries"], "method": "Landauer transmission at zero bias between two semi-infinite perfect crystals, from plane-wave PAW DFT in our DFT code, in r²SCAN, PBEsol and LAK (the meta-GGA of Lebeda, Aschebrock and Kümmel), all on one structure. The junction's potential comes from a slab of 70 atoms, with about 15 Å or more of each crystal, k-points that span 38 Å or more, a Gaussian smearing of 0.1 eV and no search for lower electronic states. The program then solved that slab again with Fermi–Dirac occupations at 300 K, on k-points that it chose for an error of 1% in the resistance (576 inequivalent ones in r²SCAN, where the table of runs counts the first run's). Each crystal's potential comes from a bulk run of its own. The plane waves fade out smoothly around 540 eV in r²SCAN, 510 eV in PBEsol and 570 eV in LAK. The conductance per area, G, is averaged over the electrons' energies at 300 K, with the atoms at rest, and is summed over 606 inequivalent k-points in r²SCAN, which the program refined. With G₁ and G₂ the perfect crystals' ballistic conductances, the specific resistance is 1/G − (1/G₁ + 1/G₂)/2, a formula that takes the arriving electrons' directions to be randomised. 1 fΩ m² is 10⁻¹⁵ Ω m². Those sizes and methods are of the cell with 6.02 guests per nm². The clean boundary has the same cutoffs, in its own repeat.", "structure_found_by": "The clean boundary is flat, ordered and at 0 K. 3,379 trials on interatomic potentials, ranked by the learned potential PET-MAD, proposed its forms. r²SCAN relaxed the best in a periodic bicrystal, whose boundaries are about 12 Å apart, and this is the lowest that ended soundly, or the simplest that ties with it. It was then set between two perfect crystals at r²SCAN's lattice, which were held at the offset of that bicrystal's grains, and r²SCAN relaxed the 19 Å between them again, in a slab with about 7 Å or more of each. At 1.51 guests per nm², a learned potential proposed the guest's sites, r²SCAN relaxed 6 of them, and the lowest sound one was taken. Each denser cell starts from that site in a smaller repeat, with no new search, so it needn't be the lowest form at its coverage, and whether it would form wasn't calculated. Every cell was relaxed as a bicrystal with guests at one of its two boundaries, whose grains could part and slide, and then between perfect crystals as the clean one was. The guests are an ordered array, and not a random one. The dilute guest had no moment over 0.1 μB, so no cell has spin.", "tests": "On 15 ordered grain boundaries in 11 conductors, 25 Å of each crystal in the slab changed the resistance by at most 0.5%. Relaxing a region about 10 Å thicker around each of those boundaries changed its resistance by at most 2%. As a second code, SIESTA with TBtrans repeated 200 of our smaller ordered boundaries in PBEsol, on the same structures and by the same formula. Of those, 95 had a guest, and 183 were drawn at random. It gave no result on 2 more. Our DFT code's whole resistance differed from SIESTA's by a median 1.3%, and by at most 20%. In seven null tests, in which the guest was the host's own atom in a shaken supercell, the resistance came within 1.5% of the clean boundary's, and our margin for a real change is twice that. Without the refined run, what the guests add in the main method moved by a median 0.2% of the clean boundary's resistance, and by at most 3%, in 51 cells of 19 cases. A null test at copper's coherent twin was then 3.6% off, so without that run the margin is 7% at a boundary that reflects under a tenth.", "lab_check": "We found no usable measurement of what a known amount of an impurity adds to a boundary's resistance. On elemental metals' clean boundaries this method missed its lab check, as in earlier studies, since real polycrystals resisted up to several times as much.", "the_dilute_site": {"about": "In r²SCAN, PBEsol and RPBE, on r²SCAN's structures, scaled to each method's lattice, at a fixed length and at 0 K. A negative energy favours the boundary over the guest's lowest site in the bulk. In 20 tests, twice the area moved such an energy by about 0.04 eV on average (3 to 6% of the mean size), and by 0.2 eV at most. The lab check above isn't of these energies.", "sort": "an added atom", "distance_from_the_boundary's_plane_A": 0.97, "segregation_energy_eV": {"r²SCAN": -0.09, "PBEsol": -0.09, "RPBE": -0.08}}, "by_coverage": [{"guests_per_nm2": 1.51, "guests'_spacing_along_their_rows_and_between_those_A": [8.8, 7.6], "doubts": ["Some of these results are doubtful; see the notes after them."], "results": {"r²SCAN": {"specific_resistance_fOhm_m2": 0.201, "conductance_per_fOhm_m2": 0.9111, "perfect_crystal's_ballistic_conductance_per_fOhm_m2": 1.12, "percent_of_channels_reflected": 18.3, "program's_estimate_of_the_k_sum's_error_in_the_conductance_percent": 0.5}, "PBEsol": {"specific_resistance_fOhm_m2": 0.201, "conductance_per_fOhm_m2": 0.9109, "perfect_crystal's_ballistic_conductance_per_fOhm_m2": 1.11, "percent_of_channels_reflected": 18.3, "program's_estimate_of_the_k_sum's_error_in_the_conductance_percent": 0.5}, "LAK": {"specific_resistance_fOhm_m2": 0.204, "conductance_per_fOhm_m2": 0.9084, "perfect_crystal's_ballistic_conductance_per_fOhm_m2": 1.12, "percent_of_channels_reflected": 18.5, "program's_estimate_of_the_k_sum's_error_in_the_conductance_percent": 0.4}}, "clean_boundary's_specific_resistance_fOhm_m2": {"r²SCAN": 0.0266, "PBEsol": 0.0287, "LAK": 0.0271}, "added_resistance_fOhm_m2": {"r²SCAN": 0.175, "PBEsol": 0.172, "LAK": 0.177}, "added_as_percent_of_the_clean": {"r²SCAN": 657, "PBEsol": 600, "LAK": 652}, "agreement": "All 3 methods with a value have it raise the resistance, by 600% to 657%.", "in_r²SCAN": {"guest's_neighbours_within_1.25_times_its_shortest_bonds_A": {"Cu": [1.96, 1.96, 1.96, 1.98, 1.98, 1.98]}, "widening_over_the_clean_boundary_A": 0.09, "grains'_slide_from_the_start_A": 0.0, "largest_change_in_a_distance_under_3.5_A_from_the_start_A": 0.02, "guest's_Bader_charge_e": -1.17}, "notes_on_the_results": {"doubts": ["In r²SCAN and PBEsol and LAK this cell or the clean one lacks the second, refined self-consistent run, so their difference is less sure."]}}, {"guests_per_nm2": 3.01, "guests'_spacing_along_their_rows_and_between_those_A": [5.1, 6.6], "results": {"r²SCAN": {"specific_resistance_fOhm_m2": 0.427, "conductance_per_fOhm_m2": 0.7553, "perfect_crystal's_ballistic_conductance_per_fOhm_m2": 1.12, "percent_of_channels_reflected": 32.3, "program's_estimate_of_the_k_sum's_error_in_the_conductance_percent": 0.4}, "PBEsol": {"specific_resistance_fOhm_m2": 0.423, "conductance_per_fOhm_m2": 0.7575, "perfect_crystal's_ballistic_conductance_per_fOhm_m2": 1.11, "percent_of_channels_reflected": 32.0, "program's_estimate_of_the_k_sum's_error_in_the_conductance_percent": 0.4}, "LAK": {"specific_resistance_fOhm_m2": 0.433, "conductance_per_fOhm_m2": 0.7513, "perfect_crystal's_ballistic_conductance_per_fOhm_m2": 1.11, "percent_of_channels_reflected": 32.6, "program's_estimate_of_the_k_sum's_error_in_the_conductance_percent": 0.4}}, "clean_boundary's_specific_resistance_fOhm_m2": {"r²SCAN": 0.0266, "PBEsol": 0.0287, "LAK": 0.0271}, "added_resistance_fOhm_m2": {"r²SCAN": 0.401, "PBEsol": 0.394, "LAK": 0.406}, "added_as_percent_of_the_clean": {"r²SCAN": 1508, "PBEsol": 1372, "LAK": 1497}, "agreement": "All 3 methods with a value have it raise the resistance, by 1372% to 1508%.", "in_r²SCAN": {"guest's_neighbours_within_1.25_times_its_shortest_bonds_A": {"Cu": [1.95, 1.95, 1.96, 1.98, 1.98, 1.99]}, "widening_over_the_clean_boundary_A": 0.22, "grains'_slide_from_the_start_A": 0.01, "largest_change_in_a_distance_under_3.5_A_from_the_start_A": 0.34, "guest's_Bader_charge_e": -1.16}}, {"guests_per_nm2": 6.02, "guests'_spacing_along_their_rows_and_between_those_A": [4.4, 3.8], "results": {"r²SCAN": {"specific_resistance_fOhm_m2": 1.46, "conductance_per_fOhm_m2": 0.4238, "perfect_crystal's_ballistic_conductance_per_fOhm_m2": 1.12, "percent_of_channels_reflected": 62.0, "program's_estimate_of_the_k_sum's_error_in_the_conductance_percent": 0.5}, "PBEsol": {"specific_resistance_fOhm_m2": 1.35, "conductance_per_fOhm_m2": 0.446, "perfect_crystal's_ballistic_conductance_per_fOhm_m2": 1.12, "percent_of_channels_reflected": 60.0, "program's_estimate_of_the_k_sum's_error_in_the_conductance_percent": 0.6}, "LAK": {"specific_resistance_fOhm_m2": 1.5, "conductance_per_fOhm_m2": 0.4172, "perfect_crystal's_ballistic_conductance_per_fOhm_m2": 1.12, "percent_of_channels_reflected": 62.6, "program's_estimate_of_the_k_sum's_error_in_the_conductance_percent": 0.5}}, "clean_boundary's_specific_resistance_fOhm_m2": {"r²SCAN": 0.0266, "PBEsol": 0.0287, "LAK": 0.0271}, "added_resistance_fOhm_m2": {"r²SCAN": 1.44, "PBEsol": 1.32, "LAK": 1.47}, "added_as_percent_of_the_clean": {"r²SCAN": 5408, "PBEsol": 4587, "LAK": 5429}, "agreement": "All 3 methods with a value have it raise the resistance, by 4587% to 5429%.", "in_r²SCAN": {"guest's_neighbours_within_1.25_times_its_shortest_bonds_A": {"Cu": [2.0, 2.0, 2.0, 2.02, 2.02, 2.02]}, "widening_over_the_clean_boundary_A": 0.55, "grains'_slide_from_the_start_A": 0.01, "largest_change_in_a_distance_under_3.5_A_from_the_start_A": 0.33, "guest's_Bader_charge_e": -1.16}}], "the_boundary": {"about": "In r²SCAN, for the clean boundary in the periodic bicrystal. A bond joins atoms within 3.05 Å. An atom is disturbed if its neighbours lie, as a root mean square, over a tenth of the shortest bond from their places in either grain. So small an energy is sensitive to the k-points. ", "lattice_constants_A": [3.576, 3.576, 3.576], "energy_J_m2": 0.024, "excess_volume_A3_per_A2": 0.0, "repeat's_area_A2": 5.5, "the_boundary's_plane_is": "a mirror", "disturbed_atoms_per_nm2": 18.1, "net_bonds_missing_per_nm2": 0.0, "shortest_distances_A": {"bicrystal": {"Cu–Cu": 2.53}, "bulk": {"Cu–Cu": 2.53}}}, "structure_at_6.02_guests_per_nm2": {"guest's_place_among_the_atoms_between_counted_from_0": 12, "repeat_in_the_plane_A": [[3.7926, 2.1896, 0.0], [-3.7926, 2.1896, 0.0]], "lower_crystal": {"fills_the_heights_below_A": 3.073, "vectors_A": [[1.2642, -2.1896, 0.0], [2.5284, 0.0, 0.0], [1.2642, -0.7299, 2.0644]], "atoms_A": [["Cu", -0.009, 2.197, 6.17]]}, "atoms_between_A": [["Cu", -1.274, 2.927, 4.106], ["Cu", 1.254, 2.926, 4.106], ["Cu", -0.01, 0.737, 4.106], ["Cu", -0.011, 2.197, 6.171], ["Cu", -2.539, 2.196, 6.171], ["Cu", 2.518, 2.197, 6.171], ["Cu", 1.253, 1.467, 8.226], ["Cu", -0.011, 3.656, 8.241], ["Cu", -1.275, 1.467, 8.241], ["Cu", -0.054, 0.712, 10.293], ["Cu", 1.253, 2.976, 10.291], ["Cu", -1.233, 2.902, 10.292], ["O", 1.253, 1.467, 11.636], ["Cu", -0.072, 2.233, 12.92], ["Cu", -2.539, 2.128, 12.92], ["Cu", 2.578, 2.233, 12.92], ["Cu", 1.253, 2.935, 14.968], ["Cu", -1.269, 2.924, 14.968], ["Cu", -0.017, 0.734, 14.968], ["Cu", 1.253, 1.468, 17.018], ["Cu", -0.011, 3.658, 17.042], ["Cu", -1.275, 1.468, 17.042], ["Cu", -0.009, 2.197, 19.1], ["Cu", -2.539, 2.199, 19.1], ["Cu", 2.516, 2.197, 19.1], ["Cu", -1.273, 2.926, 21.163], ["Cu", -0.013, 0.736, 21.163], ["Cu", 1.253, 2.929, 21.163]], "upper_crystal": {"fills_the_heights_above_A": 22.196, "vectors_A": [[-1.2642, 2.1896, 0.0], [-2.5284, 0.0, 0.0], [-1.2642, 0.7299, 2.0644]], "atoms_A": [["Cu", -0.011, 2.197, 19.1]]}}, "run_times": ["r²SCAN relaxation between two leads, in our DFT code, 2 runs (15 to 46 atoms): 8 to 110 s each on 16 vCPUs (AMD EPYC).", "r²SCAN relaxation of a bicrystal and its third vector, in our DFT code, 2 runs (144 to 145 atoms): 7 to 13 s each on one H200.", "r²SCAN relaxation between two leads, in our DFT code, 2 runs (91 to 157 atoms): 12 to 17 s each on one H200.", "transmission in our DFT code, with no result as it passed its time limit, 3 runs: 7,204 s each on one H200.", "r²SCAN transmission in our DFT code, in which at least one calculation stopped for want of memory (253 atoms): 856 s on 32 vCPUs (AMD EPYC).", "r²SCAN transmission in our DFT code, 4 runs (23 to 253 atoms): 52 to 1,445 s each on one H200.", "PBEsol transmission in our DFT code (253 atoms): 9,560 s on 32 vCPUs (AMD EPYC).", "PBEsol transmission in our DFT code, 4 runs (23 to 253 atoms): 37 to 1,138 s each on one H200.", "LAK transmission in our DFT code, in which at least one calculation stopped for want of memory (253 atoms): 644 s on 32 vCPUs (Intel Xeon).", "LAK transmission in our DFT code, 3 runs (23 to 253 atoms): 41 to 346 s each on one H200.", "r²SCAN relaxation of a bicrystal and its third vector, in our DFT code, 4 runs (36 to 73 atoms): 12 to 169 s each on 16 vCPUs (AMD EPYC).", "LAK transmission in our DFT code (139 atoms): 2,094 s on one H100."]}